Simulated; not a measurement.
{"formula": "Cu2Ru3O8", "space_group": "C2/m", "property": "a calculation that gave no result", "of": {"calculation": "the spins' linear response", "settings": {"transition": "Néel", "functional": "r2SCAN"}}, "method": {"name": "the spins' linear response, for the crystal as relaxed in r²SCAN+U (U = 3 eV on Cu)", "program": "dft"}, "notes": ["The remaining notes are on the crystal's structure and ground state.", "r²SCAN+U can choose the wrong magnetic order, or give one to a crystal that really has none.", "Where Cu is beyond divalent, the gap and the moments can be false: r²SCAN with a U gave both to LaCuO₃, whose films are paramagnetic metals (Wang et al., arXiv:2504.07369, 2025)."], "caution": "The crystal's structure or ground state is in some doubt; see the notes after the results.", "structure": {"cell": {"a": 9.902, "b": 5.577, "c": 5.271, "beta": 101.85}, "sites": [["Cu", "4i", 0.2785, 0, 0.9336], ["Ru", "2a", 0, 0, 0], ["Ru", "4h", 0, 0.2805, 0.5], ["O", "4i", 0.096, 0, 0.3721], ["O", "4i", 0.376, 0, 0.6178], ["O", "8j", 0.1177, 0.241, 0.8612]], "relaxed_in": "r²SCAN+U (U = 3 eV on Cu)", "starting_structure": "a calculated one from the Open Quantum Materials Database"}, "ground_state": {"method": "r²SCAN+U", "program": "dft", "energy_above_hull_meV_per_atom": 117, "magnetic_order": "antiferromagnetic"}, "notes_on_the_results": {"notes": ["The calculation in r²SCAN gave no ordering temperature. The response leaves out the U with which the crystal was relaxed. The response didn't end in the time that it was given, so there are no values.", "The remaining notes are on the crystal's structure and ground state.", "In its magnetic order, a distortion strains the crystal by up to 1.5% and shifts atoms by up to 0.03 Å, which is averaged out in the structure that is given.", "The crystal has moments on Ru, which has no U, and in our tests on such compounds so narrow a gap in r²SCAN+U was typically a seventh of HSE06's.", "The ground state leaves out spin–orbit coupling, which is strong on Ru, and can change or remove the moments, and with them the order and any gap."]}, "run_times": {"this_calculation": ["r²SCAN single point (26 atoms, 60 k-points, spin-polarised, light settings): 33 s on 16 vCPUs (AMD EPYC).", "r²SCAN single point with exchange couplings, unfinished (26 atoms, 360 k-points, spin-polarised): 5.0 h on 32 vCPUs (AMD EPYC).", "Together these used 160 vCPU-hours."]}}